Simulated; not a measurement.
{"formula": "MnGa4", "space_group": "Im-3m", "property": "relaxed structure and ground state", "method": {"name": "r²SCAN+D4", "program": "dft", "in_general": "The crystal is relaxed with density functional theory in a plane-wave PAW code, using r²SCAN+D4, with spin. That is r²SCAN, a meta-GGA functional, with the D4 correction for dispersion forces. DFT starts from a learned potential's guess (PET-MAD or PET-OMat) where that lies near the starting structure, and from the starting structure too where the guess goes far. A few collinear magnetic orders are tried wherever a moment survives, and the relaxation keeps the starting symmetry unless such an order lowers it. All this is at 0 K, for perfectly ordered crystals, without zero-point energy, spin–orbit coupling or a Hubbard U. D4 adds an attraction between pairs of atoms, whose strength goes by their elements, their numbers of neighbours and their estimated charges, and a term for triples. For many elements the pairs' strength can change abruptly with the number of neighbours, which put steps of up to 40 meV per atom in the energies of their measured crystals as we scaled the cells. Such steps turned up with Be, Na, Mg, K, Ca, Cr, Mn, Fe, Co, Ni, Rb, Sr, Tc, Ru, Pd, In, Sn, Cs, Ba, Eu, Re, Os, Tl and Pb, though seldom with some of them. Smaller ones, of up to about 7 meV per atom, also turned up with some of the other elements, most often Mo and W.", "caveats": ["In our tests, without D4, r²SCAN made most magnetic metals' net moments too large, a few by over half. A weak moment can be several times too large, and even a large one may not be real."]}, "notes": ["In our tests, without D4, r²SCAN made most magnetic metals' net moments too large, a few by over half. A weak moment can be several times too large, and even a large one may not be real.", "The dispersion term of r²SCAN+D4 can change abruptly with an atom's number of neighbours. As we scaled measured crystals' cells, this put steps of up to 36 meV per atom in the energies of some with Mn. We didn't check this crystal or its elements' references for such a step. One could make its cell and energy wrong."], "values": {"volume_Å3_per_atom": 17.03, "density_g_per_cm3": 6.51, "formation_energy_eV_per_atom": -0.147, "band_gap_eV": 0.0, "magnetic_order": "antiferromagnetic", "net_spin_moment_μB_per_formula_unit": 0.0, "largest_atomic_spin_moment_μB": 1.84}, "structure": {"cell": {"a": 5.543}, "sites": [["Mn", "2a", 0, 0, 0], ["Ga", "8c", 0.25, 0.25, 0.25]], "relaxed_in": "r²SCAN+D4", "starting_structure": "a calculated one from the Materials Project", "before_relaxation": {"space_group": "Im-3m", "cell": {"a": 5.544}, "sites": [["Mn", "2a", 0, 0, 0], ["Ga", "8c", 0.25, 0.25, 0.25]]}}, "notes_on_the_results": {"notes": ["Relaxed MnGa₄: space group Im-3m, 5 atoms in the primitive cell, 17.03 Å³ per atom, 6.51 g/cm³", "Neighbours: Mn has 8 Ga at 2.40 Å [cube]. Ga has 2 Mn at 2.40 Å (180° apart) and 6 Ga at 2.77 Å.", "Formation energy: −0.147 eV per atom, from antiferromagnetic δ-Mn (space group Im-3m, not its usual form) and α-Ga (space group Cmce).", "Magnetism: antiferromagnetic, with no net moment. Spins are opposed in all of the Mn–Mn pairs at 4.80 Å and in none at 5.54 Å. The spins form alternating (100) layers, 2.8 Å apart. The moments within atomic spheres, whose radii are about 0.4 of each atom's shortest bond and so grow with it, are Mn ±1.84 μB.", "This is the lowest state found from nine collinear starts. On the structure relaxed from parallel spins, rougher runs with fewer k-points give the states these energies in meV per Mn, by the share of Mn–Mn pairs that are opposed: this order (all at 4.78 Å and none at 5.52 Å), −136; parallel (1.1 μB on Mn), 0; half at 4.78 Å and 2/3 at 5.52 Å, +14.0; half at 4.78 Å and all at 5.52 Å (1.3 μB on Mn), +100. With each relaxed and with the full k-points, this state lies 137 meV per Mn below parallel spins. The list leaves out the state without moments, which lies at +151.", "Band gap (r²SCAN+D4): none, so it is a metal. The density of states at the Fermi level, averaged over about 0.1 eV, is 0.22 per eV per atom."]}, "run_times": {"this_calculation": ["r²SCAN+D4 single point, 14 runs: from 5 s (5 atoms, 5×5×5 k-mesh, spin-polarised) to 23 s (10 atoms, 256 k-points, spin-polarised, light settings) on 4 vCPUs (Intel Xeon), summing to 2.8 min.", "r²SCAN+D4 relaxation, 2 runs (5 atoms, 8×8×8 k-mesh, spin-polarised, 4 steps): 12 s each on 4 vCPUs (Intel Xeon).", "r²SCAN+D4 relaxation, 2 runs (10 atoms, spin-polarised): 7 s (256 k-points, 5 steps) and 25 s (240 k-points, 6 steps) on 16 vCPUs (Intel Xeon).", "r²SCAN+D4 single point with band energies (10 atoms, 500 k-points, bands at 68 k-points, spin-polarised): 16 s on 16 vCPUs (Intel Xeon).", "Together these used 26 vCPU-minutes."]}}